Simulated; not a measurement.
{"formula": "Y2Mo4O15", "space_group": "P2_1/c", "property": "lattice thermal conductivity", "of": {"temperature_K": 300}, "method": {"name": "the phonons' Boltzmann equation with three-phonon, four-phonon and isotope scattering, and wave-like tunnelling between branches, on forces from r²SCAN", "program": "The DFT code, and phono3py 4.13, with our own scripts for the force constants, the four-phonon rates and the isotopes' scattering", "known_error": "In our test of r²SCAN near 300 K on 44 crystals that are bonded in three dimensions, it lay typically 13% above single crystals' measured values and 50% above polycrystals', and one in ten was off by a factor of 2. Our first tests had four-phonon rates from the quartic constants alone. With this record's method, on r²SCAN's or r²SCAN+rVV10's forces from the DFT code, 68 crystals' conductivities near 300 K lay a median of 12% above their measured values, and missed them by a factor of 1.3 on average. Most of those have no molecular ion."}, "notes": ["The conductivity is a mean over directions, for the perfect lattice as it is at 0 K, whether or not that survives to this temperature.", "The force constants were fitted to the forces in 70 randomly displaced supercells, with Born charges found by perturbation theory with r²SCAN.", "The strongest bonds set the cubic forces' share, which says little of a loosely held atom.", "The carriers' medians are weighted by the heat that each mode carries, and that of the free path needn't be the product of the other two. These medians follow whichever modes still carry the heat, so more scattering can raise them.", "Branches are counted from the lowest at each wavevector.", "The phonons' mesh has 105 wavevectors, and a listed mode's share of the heat is that of all its equivalent wavevectors together. The modes nearest Γ also stand for the longer waves that the mesh misses, so their shares, and those of the lowest frequencies, depend on the mesh.", "Tunnelling between branches is in the conductivity, and is left out of the shares of the heat and of the medians.", "The grains' walls are taken to scatter every phonon. The values by axis within one grain have the bulk crystal's tunnelling.", "An element's sites are numbered in the order in which the structure lists them.", "Wavevectors q are in the reciprocal axes of the conventional cell.", "The remaining notes are on the crystal's structure and ground state.", "In a wide-gap oxide of Ti, V, Nb, Ta, Mo or W, the gap in r²SCAN is typically 0 to 15% below the measured edge of absorption, by our tests."], "values": {"conductivity_W_per_m_K": 1.4, "conductivity_by_axis_W_per_m_K": {"a": 1.4, "b": 1.7, "c": 1.3}, "principal_conductivities_W_per_m_K": [1.2, 1.5, 1.7], "isotopically_pure_conductivity_W_per_m_K": 1.5, "conductivity_in_100_nm_grains_W_per_m_K": 1.2, "conductivity_by_axis_within_one_100_nm_grain_W_per_m_K": {"a": 1.2, "b": 1.4, "c": 1.1}, "frequency_below_which_heat_is_carried_in_100_nm_grains_cm-1": {"50%": 43, "90%": 208}, "percent_of_heat_by_the_lowest_three_branches_in_100_nm_grains": 57, "lattice_thermal_diffusivity_mm2_per_s": 0.75, "isochoric_heat_capacity_MJ_per_m3_K": 1.93, "heat_carriers": {"median_free_path_nm": 22, "median_speed_km_per_s": 2.2, "median_lifetime_ps": 7.6, "percent_of_heat_capacity_that_carries_half_the_heat": 0.45}, "frequency_below_which_heat_is_carried_cm-1": {"50%": 36, "90%": 162}, "percent_of_heat_by_frequency_cm-1": {"0 to 50": 67, "50 to 100": 16, "100 to 150": 6, "150 to 200": 3, "200 to 250": 1, "250 to 300": 1, "300 to 350": 2, "over 350": 4}, "percent_of_heat_by_branch": {"1": 26, "2": 25, "3": 15, "4": 3, "5": 2, "6": 2, "7 to 126": 27}, "modes_that_carry_the_most_heat": [{"branch": 3, "at": "q = (0, 1/5, 0)", "equivalent_wavevectors": 2, "frequency_cm-1": 35, "speed_km_per_s": 4.7, "lifetime_ps": 17, "percent_of_heat": 6.3}, {"branch": 2, "at": "q = (0, 1/5, 0)", "equivalent_wavevectors": 2, "frequency_cm-1": 23, "speed_km_per_s": 3.1, "lifetime_ps": 28, "percent_of_heat": 4.7}, {"branch": 2, "at": "q = (1/7, 0, 0)", "equivalent_wavevectors": 2, "frequency_cm-1": 20, "speed_km_per_s": 2.7, "lifetime_ps": 35, "percent_of_heat": 4.5}, {"branch": 1, "at": "q = (1/7, 0, 0)", "equivalent_wavevectors": 2, "frequency_cm-1": 19, "speed_km_per_s": 2.5, "lifetime_ps": 40, "percent_of_heat": 4.3}, {"branch": 1, "at": "q = (0, 1/5, 0)", "equivalent_wavevectors": 2, "frequency_cm-1": 19, "speed_km_per_s": 2.6, "lifetime_ps": 32, "percent_of_heat": 3.6}, {"branch": 2, "at": "q = (1/7, 1/5, 0)", "equivalent_wavevectors": 4, "frequency_cm-1": 29, "speed_km_per_s": 2.7, "lifetime_ps": 15, "percent_of_heat": 3.5}, {"branch": 1, "at": "q = (0, 0, 1/3)", "equivalent_wavevectors": 2, "frequency_cm-1": 27, "speed_km_per_s": 2.3, "lifetime_ps": 22, "percent_of_heat": 3.2}, {"branch": 3, "at": "q = (1/7, 1/5, 0)", "equivalent_wavevectors": 4, "frequency_cm-1": 45, "speed_km_per_s": 3.8, "lifetime_ps": 6.0, "percent_of_heat": 2.9}], "heat_capacity_weighted_anharmonic_linewidth_percent_of_frequency": 3.1, "cubic_forces_at_classical_thermal_displacements_percent_of_harmonic": 14, "four_phonon_percent_of_heat_carrying_phonons_scattering": 9, "tunnelling_percent_of_conductivity": 30}, "structure": {"cell": {"a": 6.818, "b": 9.605, "c": 10.587, "beta": 105.27}, "sites": [["Y", "4e", 0.2892, 0.0231, 0.7246], ["Mo", "4e", 0.1196, 0.0962, 0.1551], ["Mo", "4e", 0.4195, 0.7435, 0.9893], ["O", "2a", 0, 0, 0], ["O", "4e", 0.0523, 0.0292, 0.2914], ["O", "4e", 0.1108, 0.2227, 0.6461], ["O", "4e", 0.2557, 0.6352, 0.3843], ["O", "4e", 0.2814, 0.6529, 0.0821], ["O", "4e", 0.3767, 0.0567, 0.1812], ["O", "4e", 0.3802, 0.168, 0.9006], ["O", "4e", 0.4791, 0.1266, 0.6039]], "relaxed_in": "r²SCAN", "starting_structure": "a measured one from the Crystallography Open Database"}, "ground_state": {"method": "r²SCAN", "program": "dft", "energy_above_hull_meV_per_atom": 0, "magnetic_order": "none"}, "notes_on_the_results": {"notes": ["The isotopes' scattering is by Tamura's formula, with each atom's density of modes from our own sum over 7,936 wavevectors, in place of phono3py's widths.", "The four-phonon rates are our own sum of the golden rule. Beside the quartic constants, their amplitude has the cubic ones in second order, which cancel much of the quartic term where stiff bonds swing.", "Resonances, which the three-phonon rates already count, are subtracted from the four-phonon ones, and a rate that then falls below zero is set to zero.", "The direction of the lowest principal value lies 20° from the normal to a and b.", "The conductivity along c may not be converged, since the mesh of phonons has no more wavevectors along c than the coarser one that checks it.", "The value along b is rough, since in the relaxation-time approximation it changes by 22% between a coarser mesh of phonons and this one.", "The conductivity would be 7% higher without four-phonon scattering, and unchanged in the relaxation-time approximation.", "Our own correction for the longest sound waves, which phono3py's mesh samples poorly, gives 13% of the conductivity.", "Tunnelling isn't calculated again for the mean values without four-phonon scattering, with one isotope of each element and in grains, but is held at 0.44 W/(m K).", "By the fitted force constants, the lowest optical mode at Γ is 48 cm⁻¹, with 60% of its kinetic energy on O (16% on O6 and 10% on O5) and 39% on Mo (24% on Mo1 and 15% on Mo2); and the lowest mode of the waves that double the cell, at q = (0, 0, 1/2), is 38 cm⁻¹, with 43% of its kinetic energy on Mo (23% on Mo1 and 20% on Mo2), 34% on O and 23% on Y. Under 40 cm⁻¹ the fit can be off by tens of cm⁻¹, and can hide a weak instability.", "A separate calculation of its harmonic spectrum, by frozen waves, found no imaginary mode at its own wavevectors."]}, "run_times": {"this_property": ["Drawing of randomly displaced supercells: 5 s on 4 vCPUs (Intel Xeon).", "r²SCAN single point, 74 runs: from 13 s (126 atoms, 2 k-points) to 96 s (210 atoms, 4 k-points) on 16 vCPUs (AMD EPYC), summing to 34 min.", "r²SCAN DFPT permittivity and Born charges with their ground state (42 atoms, 20 k-points, further k-points of its own for the field's response): 27 s on 16 vCPUs (AMD EPYC).", "phono3py and our own script, phonon Boltzmann transport with three-phonon scattering and randomly sampled four-phonon processes, after a fit of force constants to given forces (42 atoms, 105 three-phonon q-points): 24 min on 16 vCPUs (AMD EPYC).", "Together these used 16 vCPU-hours."]}}